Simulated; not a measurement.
{"formula": "Ca3Pt3Si", "space_group": "C2/m", "property": "relaxed structure and formation energy", "method": {"name": "r²SCAN", "program": "our DFT code", "known_error": "On alloys and other crystals with few anions or none in our tests, it missed measured formation enthalpies by 0.05 eV per atom and volumes by 1.5% on average. Its competing phases and elements may have used any of our builds. Put on one zero, their energies agreed within 0.13 meV per atom in nine of ten, but about one magnetic run in fifty ended in another state."}, "notes": ["A learned potential took the relaxation's first steps, and DFT finished it. No distortion of lower symmetry was looked for, except any that an order of spins or orbitals brings, so the crystal may be unstable against one.", "The values with spin–orbit coupling rest on a further run, with no atom moved. All the others leave it out. In our tests on six compounds, our DFT code and VASP differed by 0.01 eV per atom on average in the coupling's effect on the formation energy.", "The hull is built from a list of measured and predicted phases of these elements, in the same method. Most of those were relaxed by a learned potential and then loosely by DFT, which in a few left the potential's cell as it was.", "In our tests the cohesive energies of 22 transition metals missed by 0.4 eV per atom on average, and a compound carries its elements' errors in proportion.", "The states at the Fermi level are averaged over about 0.1 eV.", "A label such as Ca1 counts that element's sites, in the structure's order.", "The formation energy is relative to fcc Ca, fcc Pt and diamond Si.", "Our list of phases has no other structure of this formula, so none was compared."], "structure": {"cell": {"a": 10.494, "b": 4.244, "c": 14.557, "beta": 110.91}, "sites": [["Ca", "4i", 0.0218, 0, 0.3812], ["Ca", "4i", 0.1021, 0, 0.9245], ["Ca", "4i", 0.2542, 0, 0.2263], ["Pt", "4i", 0.3503, 0, 0.4563], ["Pt", "4i", 0.3848, 0, 0.9202], ["Pt", "4i", 0.4328, 0, 0.7513], ["Si", "4i", 0.2606, 0, 0.5938]], "relaxed_in": "r²SCAN", "before_relaxation": {"source": "a calculated one from the Alexandria database", "space_group": "C2/m", "cell": {"a": 10.556, "b": 4.245, "c": 14.689, "beta": 110.6}, "sites": [["Ca", "4i", 0.0207, 0, 0.3814], ["Ca", "4i", 0.1023, 0, 0.9243], ["Ca", "4i", 0.2536, 0, 0.2262], ["Pt", "4i", 0.3503, 0, 0.4561], ["Pt", "4i", 0.385, 0, 0.9203], ["Pt", "4i", 0.4343, 0, 0.7511], ["Si", "4i", 0.2621, 0, 0.5944]]}}, "values": {"formation_energy_eV_per_atom": -1.0, "energy_above_hull_meV_per_atom": 54, "cohesive_energy_eV_per_atom": 4.99, "band_gap_eV": 0.0, "states_at_fermi_level_per_eV_per_atom": 0.38, "unenhanced_sommerfeld_coefficient_mJ_per_K2_per_mol_of_atoms": 0.89, "density_g_per_cm3": 8.05, "volume_Å3_per_atom": 21.63, "magnetic_order": "none", "formation_energy_with_spin_orbit_eV_per_atom": -0.966, "band_gap_with_spin_orbit_eV": 0.0, "states_at_fermi_level_with_spin_orbit_per_eV_per_atom": 0.4, "dimensions_of_bonding": 3, "is_polar": false, "nearest_neighbours_Å": {"Pt–Si": 2.36, "Pt–Pt": 2.68, "Ca–Pt": 2.99}, "neighbours": {"Ca1": "7 Pt (2 at 3.02, 2 at 3.10 and 3 at 3.22 Å), 4 Si (2 at 3.04, 1 at 3.11 and 1 at 3.21 Å) and 3 Ca (2 at 3.60 and 1 at 3.65 Å)", "Ca2": "7 Pt at 2.99 to 3.29 Å and 6 Ca at 3.57 to 3.75 Å", "Ca3": "6 Pt (4 at 2.99, 1 at 3.13 and 1 at 3.18 Å), 2 Si at 3.42 Å and 5 Ca (3 at 3.60 and 2 at 3.74 Å)", "Pt1": "3 Si (2 at 2.40 and 1 at 2.50 Å), 1 Pt at 2.94 Å and 6 Ca (2 at 3.10, 1 at 3.13 and 3 at 3.22 Å)", "Pt2": "2 Pt at 2.68 and 2.69 Å (113° apart) and 7 Ca (3 at 2.99, 2 at 3.07 and 2 at 3.10 Å)", "Pt3": "1 Si at 2.36 Å, 1 Pt at 2.68 Å and 7 Ca at 2.99 to 3.29 Å", "Si": "4 Pt (1 at 2.36, 2 at 2.40 and 1 at 2.50 Å), 6 Ca at 3.04 to 3.42 Å and 2 Si at 3.40 Å"}, "lowest_mixture_of_other_formulas": [{"formula": "Ca2Pt2Si", "space_group": "Fdd2", "share_of_atoms": 0.714, "formation_energy_eV_per_atom": -1.088, "structure_is_by_analogy": true}, {"formula": "CaPt", "space_group": "P6_3/mmc", "share_of_atoms": 0.286, "formation_energy_eV_per_atom": -0.971, "structure_is_by_analogy": true}], "energy_above_that_mixture_meV_per_atom": 54}, "notes_on_the_results": {"notes": ["The relaxed crystal is itself among the listed phases, one from Alexandria.", "No lower state came from starting with parallel spins."]}, "run_times": {"relaxation_and_ground_state": ["The learned potential PET-MAD, first guess at the structure, which DFT may not use (14 atoms): 13 s on 4 vCPUs (AMD EPYC).", "Our DFT code, r²SCAN single point, 2 runs (14 atoms): 18 s (36 k-points, spin-polarised) and 20 s (120 k-points, light settings) on 4 vCPUs (AMD EPYC).", "Our DFT code, r²SCAN single point, 3 runs (14 atoms): from 12 s (120 k-points, spin-polarised, light settings) to 16 s (288 k-points) on 16 vCPUs (AMD EPYC), summing to 42 s.", "Our DFT code, r²SCAN relaxation (14 atoms, 144 k-points, 6 steps): 18 s on 16 vCPUs (AMD EPYC).", "Our DFT code, r²SCAN single point with band energies (14 atoms, 144 k-points, bands at 236 k-points): 29 s on 16 vCPUs (AMD EPYC).", "Our DFT code, r²SCAN single point with density of states (14 atoms, 98 k-points, 784-point k-mesh for the density of states): 15 s on 16 vCPUs (AMD EPYC).", "Our DFT code, r²SCAN+SOC single point with density of states (14 atoms, 98 k-points, 784-point k-mesh for the density of states): 99 s on 16 vCPUs (AMD EPYC).", "Together these used 58 vCPU-minutes."]}}